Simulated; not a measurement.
{"formula": "Y3ZnIn3", "space_group": "C2/m", "property": "relaxed structure and formation energy", "method": {"name": "r²SCAN", "program": "dft", "known_error": "On alloys and other crystals with few anions or none in our tests, it missed measured formation enthalpies by 0.05 eV per atom and volumes by 1.5% on average. Its competing phases and elements may have used any of our builds. Put on one zero, their energies agreed within 0.13 meV per atom in nine of ten, but about one magnetic run in fifty ended in another state."}, "notes": ["A learned potential took the relaxation's first steps, and DFT finished it. No distortion of lower symmetry was looked for, except any that an order of spins or orbitals brings, so the crystal may be unstable against one.", "The hull is built from a list of measured and predicted phases of these elements, in the same method. Most of those were relaxed by a learned potential and then loosely by DFT, which in a few left the potential's cell as it was.", "In our tests the cohesive energies of 22 transition metals missed by 0.4 eV per atom on average, and a compound carries its elements' errors in proportion.", "The states at the Fermi level are averaged over about 0.1 eV.", "A label such as Y1 counts that element's sites, in the structure's order.", "The formation energy is relative to hcp Y (ferromagnetic in r²SCAN, unlike the real metal; the moments lower that metal by about 40 meV per Y atom), hcp Zn and tetragonal In.", "Our list of phases has no other structure of this formula, so none was compared."], "caution": "Some of these results are doubtful; see the notes after them.", "values": {"formation_energy_eV_per_atom": -0.582, "energy_above_hull_meV_per_atom": 27, "cohesive_energy_eV_per_atom": 3.59, "band_gap_eV": 0.0, "states_at_fermi_level_per_eV_per_atom": 0.47, "unenhanced_sommerfeld_coefficient_mJ_per_K2_per_mol_of_atoms": 1.11, "density_g_per_cm3": 6.23, "volume_Å3_per_atom": 25.78, "magnetic_order": "ferromagnetic", "kind_of_order_is_decided_in_this_method": true, "net_moment_μB_per_formula_unit": 0.67, "dimensions_of_bonding": 3, "is_polar": false, "nearest_neighbours_Å": {"Zn–In": 2.67, "In–In": 2.87, "Y–In": 3.13}, "neighbours": {"Y1": "7 In at 3.15 to 3.45 Å, 4 Zn (2 at 3.24, 1 at 3.32 and 1 at 3.51 Å) and 2 Y at 3.78 and 3.85 Å", "Y2": "7 In at 3.13 to 3.37 Å and 4 Y (1 at 3.69, 1 at 3.77 and 2 at 3.98 Å)", "Y3": "6 In at 3.17 to 3.33 Å, 2 Zn at 3.32 Å and 6 Y at 3.69 to 4.07 Å", "Zn": "4 In (2 at 2.67, 1 at 2.71 and 1 at 2.95 Å) and 6 Y (2 at 3.24, 3 at 3.32 and 1 at 3.51 Å)", "In1": "3 Zn (2 at 2.67 and 1 at 2.95 Å), 1 In at 2.94 Å and 6 Y (3 at 3.25, 2 at 3.41 and 1 at 3.45 Å)", "In2": "2 In at 2.87 and 2.91 Å and 7 Y at 3.13 to 3.37 Å", "In3": "1 Zn at 2.71 Å, 1 In at 2.91 Å and 7 Y at 3.15 to 3.33 Å"}, "lowest_mixture_of_other_formulas": [{"formula": "YIn", "space_group": "Cmcm", "share_of_atoms": 0.571, "formation_energy_eV_per_atom": -0.621, "structure_is_by_analogy": true}, {"formula": "YZnIn", "space_group": "P6_3mc", "share_of_atoms": 0.429, "formation_energy_eV_per_atom": -0.593, "structure_is_by_analogy": true}], "energy_above_that_mixture_meV_per_atom": 27}, "structure": {"cell": {"a": 11.215, "b": 4.566, "c": 14.951, "beta": 109.47}, "sites": [["Y", "4i", 0.0356, 0, 0.3825], ["Y", "4i", 0.0993, 0, 0.92], ["Y", "4i", 0.239, 0, 0.2256], ["Zn", "4i", 0.2578, 0, 0.6126], ["In", "4i", 0.3617, 0, 0.4555], ["In", "4i", 0.3805, 0, 0.9249], ["In", "4i", 0.4727, 0, 0.7647]], "relaxed_in": "r²SCAN", "before_relaxation": {"source": "a calculated one from the Alexandria database", "space_group": "C2/m", "cell": {"a": 11.247, "b": 4.606, "c": 14.933, "beta": 109.13}, "sites": [["Y", "4i", 0.0358, 0, 0.3826], ["Y", "4i", 0.0987, 0, 0.9198], ["Y", "4i", 0.2377, 0, 0.2246], ["Zn", "4i", 0.2575, 0, 0.6153], ["In", "4i", 0.3612, 0, 0.4553], ["In", "4i", 0.3788, 0, 0.9254], ["In", "4i", 0.4759, 0, 0.7653]]}}, "notes_on_the_results": {"notes": ["The YIn in the mixture lies 17 meV per atom below a measured form, which is in space group Pm-3m (COD 1539397).", "DFT often gives a metal weak moments that the real one lacks, so this one's may not be real."]}, "run_times": {"relaxation_and_ground_state": ["The learned potential PET-MAD, first guess at the structure, which DFT may not use (14 atoms): 14 s on 4 vCPUs (AMD EPYC).", "r²SCAN single point (14 atoms, 36 k-points, spin-polarised): 36 s on 4 vCPUs (AMD EPYC).", "r²SCAN single point, 13 runs: from 7 s (14 atoms, 120 k-points, light settings) to 44 s (14 atoms, 288 k-points, spin-polarised) on 16 vCPUs (AMD EPYC), summing to 4.3 min.", "r²SCAN relaxation, 3 runs (14 atoms): from 19 s (120 k-points, 7 steps) to 49 s (120 k-points, spin-polarised, 6 steps) on 16 vCPUs (AMD EPYC), summing to 1.7 min.", "r²SCAN single point with band energies (14 atoms, 288 k-points, bands at 215 k-points, spin-polarised): 88 s on 16 vCPUs (AMD EPYC).", "Together these used 2.1 vCPU-hours."]}}